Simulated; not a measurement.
{"formula": "Mg4In5Sn", "space_group": "P4/mmm", "property": "plasma frequency and Fermi velocity", "method": {"name": "r²SCAN", "program": "The DFT code and BoltzTraP2 26.3.1", "known_error": "In our tests on 28 metals, its plasma frequencies missed the measured ones by 13% in the median and were mostly too high, most of all in the magnets Fe and FeSn, at 1.7 and 2.6 times the measured."}, "notes": ["BoltzTraP2 interpolated the bands from 1530 irreducible k-points. The sums over the Fermi surface are at 300 K, without spin–orbit coupling. The plasma frequency is Drude's, unscreened. All electrons are taken to have one mean free path λ, which isn't calculated. Correlations that make electrons heavier are left out."], "caution": "The crystal's structure or ground state is in some doubt; see the notes after the results.", "structure": {"cell": {"a": 3.239, "c": 22.449}, "sites": [["Mg", "2g", 0, 0, 0.0971], ["Mg", "2g", 0, 0, 0.2904], ["In", "1c", 0.5, 0.5, 0], ["In", "2h", 0.5, 0.5, 0.1939], ["In", "2h", 0.5, 0.5, 0.388], ["Sn", "1b", 0, 0, 0.5]], "relaxed_in": "r²SCAN", "starting_structure": "a calculated one from the Alexandria database"}, "values": {"plasma_frequency_eV": 7.56, "rms_fermi_velocity_1e5_m_per_s": 11.0, "resistivity_times_mean_free_path_1e-16_ohm_m2": 10.4, "lowest_plasma_frequency_eV": 6.75, "highest_plasma_frequency_eV": 7.94, "resistivity_times_mean_free_path_along_best_axis_1e-16_ohm_m2": 9.84, "resistivity_times_mean_free_path_along_worst_axis_1e-16_ohm_m2": 11.7}, "ground_state": {"method": "r²SCAN", "program": "dft", "energy_above_hull_meV_per_atom": 70, "magnetic_order": "none"}, "notes_on_the_results": {"notes": ["The plasma frequency is 7.94 eV in the ab plane and 6.75 along c, with a root mean square of 7.56. On their own k-mesh, these sums have 0.42 states per eV and atom at the Fermi level.", "The resistivity times λ is 9.84 × 10⁻¹⁶ Ω m² in the ab plane and 11.7 along c, with a harmonic mean of 10.4.", "The remaining notes are on the crystal's structure and ground state.", "The crystal's relaxation moved far from the starting structure."]}, "run_times": {"this_property": ["r²SCAN single point with band energies (10 atoms, 196 k-points, bands at 56 k-points): 17 s on 4 vCPUs (AMD EPYC).", "r²SCAN single point with band energies, 8 runs (10 atoms, 196 k-points): from 9 s (bands at 102 k-points) to 47 s (bands at 1,530 k-points) on 16 vCPUs (AMD EPYC), summing to 3.0 min.", "BoltzTraP2, band interpolation and Boltzmann transport, 5 runs (10 atoms, 10 bands): from 22 s (102 irreducible k-points) to 47 s (1,530 irreducible k-points) on 4 vCPUs (AMD EPYC), summing to 2.6 min.", "Together these used 59 vCPU-minutes."]}}